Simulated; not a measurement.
{"formula": "NaBa2CuH6", "space_group": "Fm-3m", "property": "refractive index and optical absorption", "method": {"name": "r²SCAN by independent particles, moved to HSE06's gap, without excitons, local fields, phonons or spin–orbit coupling", "program": "dft", "known_error": "In our tests on 54 crystals with direct gaps over 1.2 eV, it missed the refractive index measured below the gap by 3% on average, while Abbe numbers were about a quarter too high, and absorption near the edge was often only half the measured."}, "notes": ["The onsets share the error of HSE06's gap. In our tests on 80 compounds of Cu or Ag, HSE06 missed the measured gap by 0.35 eV on average, and was usually too narrow."], "caution": "Some of these results are doubtful; see the notes after them.", "structure": {"cell": {"a": 8.122}, "sites": [["Na", "4a", 0, 0, 0], ["Ba", "8c", 0.25, 0.25, 0.25], ["Cu", "4b", 0.5, 0.5, 0.5], ["H", "24e", 0.2744, 0, 0]], "relaxed_in": "r²SCAN", "starting_structure": "a calculated one from the Alexandria database"}, "values": {"refractive_index_at_long_wavelengths": 2.41, "electronic_permittivity": 5.81, "refractive_index_at_589_nm": 2.77, "abbe_number": null, "onset_of_direct_absorption_at_1_per_μm_eV": 1.8, "onset_above_band_gap_eV": 0.11, "onset_of_direct_absorption_at_10_per_μm_eV": 2.64, "direct_absorption_at_589_nm_per_μm": 5.2, "efficiency_of_an_ideal_solar_cell_0.5_μm_thick_by_direct_absorption_percent": 25.2}, "ground_state": {"method": "r²SCAN", "program": "dft", "energy_above_hull_meV_per_atom": 39, "magnetic_order": "none"}, "notes_on_the_results": {"notes": ["Every transition is moved up by 0.61 eV, which makes the least direct gap 1.69 eV, as in HSE06. That is also its band gap.", "The transition across r²SCAN's least direct gap, at X, is forbidden or nearly so: its Kane energy 2|p|²/m is under 0.01 eV. The first transition at that point whose mean Kane energy is 1 eV or more lies 0.09 eV higher.", "Up to 9 eV, the mean ε₂, smoothed by 0.1 eV, has peaks of 11 at 3.6 eV and 7.0 at 7.2 eV.", "Light of 589 nm lies above the direct gap, so the index there is the real part of a complex one, which we haven't tested and which can change fast with the wavelength. The index rises by 0.0525 from 656 to 486 nm, for an Abbe number of 33.7, which doesn't count, since the crystal absorbs at or near those wavelengths.", "Sunlight (AM1.5G) offers 22.8 mA/cm² above the band gap of 1.69 eV, of which a film 500 nm thick on a mirror, with no reflection at its front, absorbs 19.7. With only the radiative loss of a perfect absorber with that gap, a film's efficiency would be 25.2%.", "The remaining notes are on the crystal's structure and ground state.", "At its size, the gap in r²SCAN is typically 20 to 40% too narrow, by our tests, and can be under half the real one."]}, "run_times": {"this_property": ["HSE06 single point with band energies (10 atoms, 5×5×5 k-mesh, bands at 2 k-points): 13 s on 16 vCPUs (Intel Xeon).", "r²SCAN single point with independent-particle optics (10 atoms, 5×5×5 k-mesh, 67 bands, k·p interpolation between the k-points): 22 s on 4 vCPUs (Intel Xeon).", "r²SCAN single point with independent-particle optics (10 atoms, 5×5×5 k-mesh, 1 k-point for the optics, 24 empty bands): 8 s on 4 vCPUs (Intel Xeon).", "Together these used 5.5 vCPU-minutes."]}}